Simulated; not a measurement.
{"series": "On fluorinated α-Al₂O₃(0001), with 10.2 F per nm², one Al atom takes one C₂H₅ after another", "what_changes": "their number", "about": "These values are gathered from the members' own records, and the series may have further members that aren't given here. A pair of members is compared in the methods that have both. The methods disagree on it if two put it in opposite orders, each by more than any stated margin, and it's otherwise too close to tell if one is within that margin. Signs are counted likewise. A percentage is null where the mean size is within the margin. Agreement between methods doesn't show that they're right.", "quantities": [{"quantity": "the energy to take up the last ligand from its acid, in eV", "methods_and_checks": ["A model of a step in thermal atomic layer etching. Materials and reagents are varied systematically, so this pair needn't be a known or workable etch. Each value is the energy of its equation's right side less the left, so a large positive one is a very unfavourable step. What isn't in square brackets is a gas. Each gas is the one written molecule, though some would condense or form dimers, as those of Al and Ga do strongly. Plane-wave PAW DFT, with no zero-point terms. Learned potentials proposed the structures, r²SCAN+rVV10 converged them, and any other method is a single point on those. RPBE has no dispersion term, so can put a state that dispersion binds, as it does a large adsorbed molecule, far too high. This sort missed our check against the temperatures at which chlorosilanes and TiCl₄ begin to etch fluoride powders, which tests only an order. Over 17 cases, the energy of an atom's whole removal from one flat face in r²SCAN+rVV10 put 28 of 38 like pairs (74%) in the measured order, where the mark was 75% and chance gives 50%. Those cases rest on seven slabs, and no other ligand or sort of surface was tested. With two or more ligands on the atom, one search alone can miss a far lower form. "], "members": [{"member": "1", "note": "[surface] + C₂H₆ → [Al with 1 C₂H₅] + HF. It starts from a rebuilt surface, 0.97 eV below the prepared one in r²SCAN+rVV10, in which the Al atom has moved 5.5 Å and has 3 F and 3 O as neighbours. With 1 C₂H₅, 1 of the surface's own F has gone to a new site, and that state's energy includes this, on which the methods can differ much. By a learned potential, the surface with 1 C₂H₅ on its Al atom and 1 F fewer is metastable by about 0.2 eV. Its own record lists a doubt.", "r²SCAN+rVV10": 2.21, "HSE06-D3(BJ)": 1.92, "rev-vdW-DF2": 1.97, "RPBE": 1.99, "ωB97M-V": 2.1}, {"member": "2", "note": "[Al with 1 C₂H₅] + C₂H₆ → [Al with 2 C₂H₅] + HF. It starts from a rebuilt surface, 0.97 eV below the prepared one in r²SCAN+rVV10, in which the Al atom has moved 5.5 Å and has 3 F and 3 O as neighbours. With 1 C₂H₅, 1 of the surface's own F has gone to a new site, and that state's energy includes this, on which the methods can differ much. With 2 C₂H₅, the Al atom has moved 2.1 Å from its place in the rebuilt surface. By a learned potential, the surface with 2 C₂H₅ on its Al atom and 2 F fewer is metastable by about 1.4 eV. Its own record lists a doubt.", "r²SCAN+rVV10": 3.07, "HSE06-D3(BJ)": 2.87, "rev-vdW-DF2": 2.93, "RPBE": 3.09, "ωB97M-V": 2.97}, {"member": "3", "note": "[Al with 2 C₂H₅] + C₂H₆ → [Al with 3 C₂H₅] + HF. It starts from a rebuilt surface, 0.97 eV below the prepared one in r²SCAN+rVV10, in which the Al atom has moved 5.5 Å and has 3 F and 3 O as neighbours. With 2 C₂H₅, the Al atom has moved 2.1 Å from its place in the rebuilt surface. With 3 C₂H₅, the Al atom has moved 2.2 Å from its place in the rebuilt surface. By a learned potential, the surface with 3 C₂H₅ on its Al atom and 3 F fewer is metastable by about 1.8 eV. Its own record lists a doubt.", "r²SCAN+rVV10": 2.5, "HSE06-D3(BJ)": 2.29, "rev-vdW-DF2": 2.36, "RPBE": 2.74, "ωB97M-V": 2.4}], "agreement": {"margin": 0.03, "all methods but RPBE": {"on_each_member's_sign": {"agree": 3, "disagree": 0}, "on_each_pair's_order": {"agree": 3, "disagree": 0}}, "all methods": {"on_each_member's_sign": {"agree": 3, "disagree": 0}, "on_each_pair's_order": {"agree": 3, "disagree": 0}}, "HSE06-D3(BJ) against r²SCAN+rVV10": {"on_each_member's_sign": {"agree": 3, "disagree": 0}, "on_each_pair's_order": {"agree": 3, "disagree": 0}, "mean_difference": -0.233, "mean_absolute_difference_as_percent_of_the_mean_size": 9.0, "mean_absolute_difference_in_changes_between_members_as_percent_of_their_mean_size": 10.5}, "rev-vdW-DF2 against r²SCAN+rVV10": {"on_each_member's_sign": {"agree": 3, "disagree": 0}, "on_each_pair's_order": {"agree": 3, "disagree": 0}, "mean_difference": -0.173, "mean_absolute_difference_as_percent_of_the_mean_size": 6.7, "mean_absolute_difference_in_changes_between_members_as_percent_of_their_mean_size": 11.6}, "ωB97M-V against r²SCAN+rVV10": {"on_each_member's_sign": {"agree": 3, "disagree": 0}, "on_each_pair's_order": {"agree": 3, "disagree": 0}, "mean_difference": -0.103, "mean_absolute_difference_as_percent_of_the_mean_size": 4.0, "mean_absolute_difference_in_changes_between_members_as_percent_of_their_mean_size": 1.2}, "RPBE against r²SCAN+rVV10": {"on_each_member's_sign": {"agree": 3, "disagree": 0}, "on_each_pair's_order": {"agree": 3, "disagree": 0}, "mean_difference": 0.0133, "mean_absolute_difference_as_percent_of_the_mean_size": 6.2, "mean_absolute_difference_in_changes_between_members_as_percent_of_their_mean_size": 53.5}}}, {"quantity": "the energy for the atom to leave with its ligands, in eV", "methods_and_checks": ["A model of a step in thermal atomic layer etching. Materials and reagents are varied systematically, so this pair needn't be a known or workable etch. Each value is the energy of its equation's right side less the left, so a large positive one is a very unfavourable step. What isn't in square brackets is a gas. Each gas is the one written molecule, though some would condense or form dimers, as those of Al and Ga do strongly. Plane-wave PAW DFT, with no zero-point terms. Learned potentials proposed the structures, r²SCAN+rVV10 converged them, and any other method is a single point on those. RPBE has no dispersion term, so can put a state that dispersion binds, as it does a large adsorbed molecule, far too high. This sort missed our check against the temperatures at which chlorosilanes and TiCl₄ begin to etch fluoride powders, which tests only an order. Over 17 cases, the energy of an atom's whole removal from one flat face in r²SCAN+rVV10 put 28 of 38 like pairs (74%) in the measured order, where the mark was 75% and chance gives 50%. Those cases rest on seven slabs, and no other ligand or sort of surface was tested. With two or more ligands on the atom, one search alone can miss a far lower form. "], "members": [{"member": "1", "note": "[Al with 1 C₂H₅] → [vacancy] + AlF₂(C₂H₅). It starts from a rebuilt surface, 0.97 eV below the prepared one in r²SCAN+rVV10, in which the Al atom has moved 5.5 Å and has 3 F and 3 O as neighbours. With 1 C₂H₅, 1 of the surface's own F has gone to a new site, and that state's energy includes this, on which the methods can differ much. By a learned potential, the surface with 1 C₂H₅ on its Al atom and 1 F fewer is metastable by about 0.2 eV. Its own record lists a doubt.", "r²SCAN+rVV10": 4.12, "HSE06-D3(BJ)": 4.1, "rev-vdW-DF2": 3.68, "RPBE": 2.62, "ωB97M-V": 3.99}, {"member": "2", "note": "[Al with 2 C₂H₅] → [vacancy] + AlF(C₂H₅)₂. It starts from a rebuilt surface, 0.97 eV below the prepared one in r²SCAN+rVV10, in which the Al atom has moved 5.5 Å and has 3 F and 3 O as neighbours. With 2 C₂H₅, the Al atom has moved 2.1 Å from its place in the rebuilt surface. By a learned potential, the surface with 2 C₂H₅ on its Al atom and 2 F fewer is metastable by about 1.4 eV. Its own record lists a doubt.", "r²SCAN+rVV10": 3.19, "HSE06-D3(BJ)": 3.24, "rev-vdW-DF2": 2.8, "RPBE": 1.58, "ωB97M-V": 3.1}, {"member": "3", "note": "[Al with 3 C₂H₅] → [vacancy] + Al(C₂H₅)₃. It starts from a rebuilt surface, 0.97 eV below the prepared one in r²SCAN+rVV10, in which the Al atom has moved 5.5 Å and has 3 F and 3 O as neighbours. With 3 C₂H₅, the Al atom has moved 2.2 Å from its place in the rebuilt surface. By a learned potential, the surface with 3 C₂H₅ on its Al atom and 3 F fewer is metastable by about 1.8 eV. Its own record lists a doubt.", "r²SCAN+rVV10": 2.95, "HSE06-D3(BJ)": 3.08, "rev-vdW-DF2": 2.61, "RPBE": 1.04, "ωB97M-V": 2.9}], "agreement": {"margin": 0.03, "all methods but RPBE": {"on_each_member's_sign": {"agree": 3, "disagree": 0}, "on_each_pair's_order": {"agree": 3, "disagree": 0}}, "all methods": {"on_each_member's_sign": {"agree": 3, "disagree": 0}, "on_each_pair's_order": {"agree": 3, "disagree": 0}}, "HSE06-D3(BJ) against r²SCAN+rVV10": {"on_each_member's_sign": {"agree": 3, "disagree": 0}, "on_each_pair's_order": {"agree": 3, "disagree": 0}, "mean_difference": 0.0533, "mean_absolute_difference_as_percent_of_the_mean_size": 1.9, "mean_absolute_difference_in_changes_between_members_as_percent_of_their_mean_size": 12.8}, "rev-vdW-DF2 against r²SCAN+rVV10": {"on_each_member's_sign": {"agree": 3, "disagree": 0}, "on_each_pair's_order": {"agree": 3, "disagree": 0}, "mean_difference": -0.39, "mean_absolute_difference_as_percent_of_the_mean_size": 11.4, "mean_absolute_difference_in_changes_between_members_as_percent_of_their_mean_size": 8.5}, "ωB97M-V against r²SCAN+rVV10": {"on_each_member's_sign": {"agree": 3, "disagree": 0}, "on_each_pair's_order": {"agree": 3, "disagree": 0}, "mean_difference": -0.09, "mean_absolute_difference_as_percent_of_the_mean_size": 2.6, "mean_absolute_difference_in_changes_between_members_as_percent_of_their_mean_size": 6.8}, "RPBE against r²SCAN+rVV10": {"on_each_member's_sign": {"agree": 3, "disagree": 0}, "on_each_pair's_order": {"agree": 3, "disagree": 0}, "mean_difference": -1.67, "mean_absolute_difference_as_percent_of_the_mean_size": 48.9, "mean_absolute_difference_in_changes_between_members_as_percent_of_their_mean_size": 35.0}}}, {"quantity": "the energy of the whole removal from this site, in eV", "methods_and_checks": ["A model of a step in thermal atomic layer etching. Materials and reagents are varied systematically, so this pair needn't be a known or workable etch. Each value is the energy of its equation's right side less the left, so a large positive one is a very unfavourable step. What isn't in square brackets is a gas. Each gas is the one written molecule, though some would condense or form dimers, as those of Al and Ga do strongly. Plane-wave PAW DFT, with no zero-point terms. Learned potentials proposed the structures, r²SCAN+rVV10 converged them, and any other method is a single point on those. RPBE has no dispersion term, so can put a state that dispersion binds, as it does a large adsorbed molecule, far too high. This sort missed our check against the temperatures at which chlorosilanes and TiCl₄ begin to etch fluoride powders, which tests only an order. Over 17 cases, the energy of an atom's whole removal from one flat face in r²SCAN+rVV10 put 28 of 38 like pairs (74%) in the measured order, where the mark was 75% and chance gives 50%. Those cases rest on seven slabs, and no other ligand or sort of surface was tested. With two or more ligands on the atom, one search alone can miss a far lower form. "], "members": [{"member": "1", "note": "[surface] + C₂H₆ → [vacancy] + AlF₂(C₂H₅) + HF. It starts from a rebuilt surface, 0.97 eV below the prepared one in r²SCAN+rVV10, in which the Al atom has moved 5.5 Å and has 3 F and 3 O as neighbours. Its own record lists a doubt.", "r²SCAN+rVV10": 6.32, "HSE06-D3(BJ)": 6.02, "rev-vdW-DF2": 5.65, "RPBE": 4.61, "ωB97M-V": 6.1}, {"member": "2", "note": "[surface] + 2 C₂H₆ → [vacancy] + AlF(C₂H₅)₂ + 2 HF. It starts from a rebuilt surface, 0.97 eV below the prepared one in r²SCAN+rVV10, in which the Al atom has moved 5.5 Å and has 3 F and 3 O as neighbours. Its own record lists a doubt.", "r²SCAN+rVV10": 8.46, "HSE06-D3(BJ)": 8.03, "rev-vdW-DF2": 7.7, "RPBE": 6.66, "ωB97M-V": 8.18}, {"member": "3", "note": "[surface] + 3 C₂H₆ → [vacancy] + Al(C₂H₅)₃ + 3 HF. It starts from a rebuilt surface, 0.97 eV below the prepared one in r²SCAN+rVV10, in which the Al atom has moved 5.5 Å and has 3 F and 3 O as neighbours. Its own record lists a doubt.", "r²SCAN+rVV10": 10.72, "HSE06-D3(BJ)": 10.16, "rev-vdW-DF2": 9.88, "RPBE": 8.85, "ωB97M-V": 10.38}], "agreement": {"margin": 0.03, "all methods but RPBE": {"on_each_member's_sign": {"agree": 3, "disagree": 0}, "on_each_pair's_order": {"agree": 3, "disagree": 0}}, "all methods": {"on_each_member's_sign": {"agree": 3, "disagree": 0}, "on_each_pair's_order": {"agree": 3, "disagree": 0}}, "HSE06-D3(BJ) against r²SCAN+rVV10": {"on_each_member's_sign": {"agree": 3, "disagree": 0}, "on_each_pair's_order": {"agree": 3, "disagree": 0}, "mean_difference": -0.43, "mean_absolute_difference_as_percent_of_the_mean_size": 5.1, "mean_absolute_difference_in_changes_between_members_as_percent_of_their_mean_size": 5.9}, "rev-vdW-DF2 against r²SCAN+rVV10": {"on_each_member's_sign": {"agree": 3, "disagree": 0}, "on_each_pair's_order": {"agree": 3, "disagree": 0}, "mean_difference": -0.757, "mean_absolute_difference_as_percent_of_the_mean_size": 8.9, "mean_absolute_difference_in_changes_between_members_as_percent_of_their_mean_size": 3.9}, "ωB97M-V against r²SCAN+rVV10": {"on_each_member's_sign": {"agree": 3, "disagree": 0}, "on_each_pair's_order": {"agree": 3, "disagree": 0}, "mean_difference": -0.28, "mean_absolute_difference_as_percent_of_the_mean_size": 3.3, "mean_absolute_difference_in_changes_between_members_as_percent_of_their_mean_size": 2.7}, "RPBE against r²SCAN+rVV10": {"on_each_member's_sign": {"agree": 3, "disagree": 0}, "on_each_pair's_order": {"agree": 3, "disagree": 0}, "mean_difference": -1.79, "mean_absolute_difference_as_percent_of_the_mean_size": 21.1, "mean_absolute_difference_in_changes_between_members_as_percent_of_their_mean_size": 3.6}}}, {"quantity": "the energy to take up the last ligand from another reagent, in eV", "methods_and_checks": ["A model of a step in thermal atomic layer etching. Materials and reagents are varied systematically, so this pair needn't be a known or workable etch. Each value is the energy of its equation's right side less the left, so a large positive one is a very unfavourable step. What isn't in square brackets is a gas. Each gas is the one written molecule, though some would condense or form dimers, as those of Al and Ga do strongly. Plane-wave PAW DFT, with no zero-point terms. Learned potentials proposed the structures, r²SCAN+rVV10 converged them, and any other method is a single point on those. RPBE has no dispersion term, so can put a state that dispersion binds, as it does a large adsorbed molecule, far too high. This sort missed our check against the temperatures at which chlorosilanes and TiCl₄ begin to etch fluoride powders, which tests only an order. Over 17 cases, the energy of an atom's whole removal from one flat face in r²SCAN+rVV10 put 28 of 38 like pairs (74%) in the measured order, where the mark was 75% and chance gives 50%. Those cases rest on seven slabs, and no other ligand or sort of surface was tested. With two or more ligands on the atom, one search alone can miss a far lower form. "], "members": [{"member": "1", "note": "[surface] + Zn(C₂H₅)₂ → [Al with 1 C₂H₅] + ZnF(C₂H₅). It starts from a rebuilt surface, 0.97 eV below the prepared one in r²SCAN+rVV10, in which the Al atom has moved 5.5 Å and has 3 F and 3 O as neighbours. With 1 C₂H₅, 1 of the surface's own F has gone to a new site, and that state's energy includes this, on which the methods can differ much. By a learned potential, the surface with 1 C₂H₅ on its Al atom and 1 F fewer is metastable by about 0.2 eV. Its own record lists a doubt.", "r²SCAN+rVV10": 0.89, "HSE06-D3(BJ)": 0.7, "rev-vdW-DF2": 0.7, "RPBE": 0.71, "ωB97M-V": 0.84}, {"member": "2", "note": "[Al with 1 C₂H₅] + Zn(C₂H₅)₂ → [Al with 2 C₂H₅] + ZnF(C₂H₅). It starts from a rebuilt surface, 0.97 eV below the prepared one in r²SCAN+rVV10, in which the Al atom has moved 5.5 Å and has 3 F and 3 O as neighbours. With 1 C₂H₅, 1 of the surface's own F has gone to a new site, and that state's energy includes this, on which the methods can differ much. With 2 C₂H₅, the Al atom has moved 2.1 Å from its place in the rebuilt surface. By a learned potential, the surface with 2 C₂H₅ on its Al atom and 2 F fewer is metastable by about 1.4 eV. Its own record lists a doubt.", "r²SCAN+rVV10": 1.75, "HSE06-D3(BJ)": 1.65, "rev-vdW-DF2": 1.67, "RPBE": 1.8, "ωB97M-V": 1.71}, {"member": "3", "note": "[Al with 2 C₂H₅] + Zn(C₂H₅)₂ → [Al with 3 C₂H₅] + ZnF(C₂H₅). It starts from a rebuilt surface, 0.97 eV below the prepared one in r²SCAN+rVV10, in which the Al atom has moved 5.5 Å and has 3 F and 3 O as neighbours. With 2 C₂H₅, the Al atom has moved 2.1 Å from its place in the rebuilt surface. With 3 C₂H₅, the Al atom has moved 2.2 Å from its place in the rebuilt surface. By a learned potential, the surface with 3 C₂H₅ on its Al atom and 3 F fewer is metastable by about 1.8 eV. Its own record lists a doubt.", "r²SCAN+rVV10": 1.18, "HSE06-D3(BJ)": 1.07, "rev-vdW-DF2": 1.1, "RPBE": 1.45, "ωB97M-V": 1.14}], "agreement": {"margin": 0.03, "all methods but RPBE": {"on_each_member's_sign": {"agree": 3, "disagree": 0}, "on_each_pair's_order": {"agree": 3, "disagree": 0}}, "all methods": {"on_each_member's_sign": {"agree": 3, "disagree": 0}, "on_each_pair's_order": {"agree": 3, "disagree": 0}}, "HSE06-D3(BJ) against r²SCAN+rVV10": {"on_each_member's_sign": {"agree": 3, "disagree": 0}, "on_each_pair's_order": {"agree": 3, "disagree": 0}, "mean_difference": -0.133, "mean_absolute_difference_as_percent_of_the_mean_size": 10.5, "mean_absolute_difference_in_changes_between_members_as_percent_of_their_mean_size": 10.5}, "rev-vdW-DF2 against r²SCAN+rVV10": {"on_each_member's_sign": {"agree": 3, "disagree": 0}, "on_each_pair's_order": {"agree": 3, "disagree": 0}, "mean_difference": -0.117, "mean_absolute_difference_as_percent_of_the_mean_size": 9.2, "mean_absolute_difference_in_changes_between_members_as_percent_of_their_mean_size": 12.8}, "ωB97M-V against r²SCAN+rVV10": {"on_each_member's_sign": {"agree": 3, "disagree": 0}, "on_each_pair's_order": {"agree": 3, "disagree": 0}, "mean_difference": -0.0433, "mean_absolute_difference_as_percent_of_the_mean_size": 3.4, "mean_absolute_difference_in_changes_between_members_as_percent_of_their_mean_size": 1.2}, "RPBE against r²SCAN+rVV10": {"on_each_member's_sign": {"agree": 3, "disagree": 0}, "on_each_pair's_order": {"agree": 3, "disagree": 0}, "mean_difference": 0.0467, "mean_absolute_difference_as_percent_of_the_mean_size": 13.1, "mean_absolute_difference_in_changes_between_members_as_percent_of_their_mean_size": 52.3}}}, {"quantity": "the energy of the whole removal from this site by that reagent, in eV", "methods_and_checks": ["A model of a step in thermal atomic layer etching. Materials and reagents are varied systematically, so this pair needn't be a known or workable etch. Each value is the energy of its equation's right side less the left, so a large positive one is a very unfavourable step. What isn't in square brackets is a gas. Each gas is the one written molecule, though some would condense or form dimers, as those of Al and Ga do strongly. Plane-wave PAW DFT, with no zero-point terms. Learned potentials proposed the structures, r²SCAN+rVV10 converged them, and any other method is a single point on those. RPBE has no dispersion term, so can put a state that dispersion binds, as it does a large adsorbed molecule, far too high. This sort missed our check against the temperatures at which chlorosilanes and TiCl₄ begin to etch fluoride powders, which tests only an order. Over 17 cases, the energy of an atom's whole removal from one flat face in r²SCAN+rVV10 put 28 of 38 like pairs (74%) in the measured order, where the mark was 75% and chance gives 50%. Those cases rest on seven slabs, and no other ligand or sort of surface was tested. With two or more ligands on the atom, one search alone can miss a far lower form. "], "members": [{"member": "1", "note": "[surface] + Zn(C₂H₅)₂ → [vacancy] + AlF₂(C₂H₅) + ZnF(C₂H₅). It starts from a rebuilt surface, 0.97 eV below the prepared one in r²SCAN+rVV10, in which the Al atom has moved 5.5 Å and has 3 F and 3 O as neighbours. Its own record lists a doubt.", "r²SCAN+rVV10": 5.01, "HSE06-D3(BJ)": 4.8, "rev-vdW-DF2": 4.38, "RPBE": 3.32, "ωB97M-V": 4.83}, {"member": "2", "note": "[surface] + 2 Zn(C₂H₅)₂ → [vacancy] + AlF(C₂H₅)₂ + 2 ZnF(C₂H₅). It starts from a rebuilt surface, 0.97 eV below the prepared one in r²SCAN+rVV10, in which the Al atom has moved 5.5 Å and has 3 F and 3 O as neighbours. Its own record lists a doubt.", "r²SCAN+rVV10": 5.83, "HSE06-D3(BJ)": 5.6, "rev-vdW-DF2": 5.17, "RPBE": 4.09, "ωB97M-V": 5.66}, {"member": "3", "note": "[surface] + 3 Zn(C₂H₅)₂ → [vacancy] + Al(C₂H₅)₃ + 3 ZnF(C₂H₅). It starts from a rebuilt surface, 0.97 eV below the prepared one in r²SCAN+rVV10, in which the Al atom has moved 5.5 Å and has 3 F and 3 O as neighbours. Its own record lists a doubt.", "r²SCAN+rVV10": 6.77, "HSE06-D3(BJ)": 6.51, "rev-vdW-DF2": 6.08, "RPBE": 5.01, "ωB97M-V": 6.59}], "agreement": {"margin": 0.03, "all methods but RPBE": {"on_each_member's_sign": {"agree": 3, "disagree": 0}, "on_each_pair's_order": {"agree": 3, "disagree": 0}}, "all methods": {"on_each_member's_sign": {"agree": 3, "disagree": 0}, "on_each_pair's_order": {"agree": 3, "disagree": 0}}, "HSE06-D3(BJ) against r²SCAN+rVV10": {"on_each_member's_sign": {"agree": 3, "disagree": 0}, "on_each_pair's_order": {"agree": 3, "disagree": 0}, "mean_difference": -0.233, "mean_absolute_difference_as_percent_of_the_mean_size": 4.0, "mean_absolute_difference_in_changes_between_members_as_percent_of_their_mean_size": 2.8}, "rev-vdW-DF2 against r²SCAN+rVV10": {"on_each_member's_sign": {"agree": 3, "disagree": 0}, "on_each_pair's_order": {"agree": 3, "disagree": 0}, "mean_difference": -0.66, "mean_absolute_difference_as_percent_of_the_mean_size": 11.2, "mean_absolute_difference_in_changes_between_members_as_percent_of_their_mean_size": 3.4}, "ωB97M-V against r²SCAN+rVV10": {"on_each_member's_sign": {"agree": 3, "disagree": 0}, "on_each_pair's_order": {"agree": 3, "disagree": 0}, "mean_difference": -0.177, "mean_absolute_difference_as_percent_of_the_mean_size": 3.0, "mean_absolute_difference_in_changes_between_members_as_percent_of_their_mean_size": 0.6}, "RPBE against r²SCAN+rVV10": {"on_each_member's_sign": {"agree": 3, "disagree": 0}, "on_each_pair's_order": {"agree": 3, "disagree": 0}, "mean_difference": -1.73, "mean_absolute_difference_as_percent_of_the_mean_size": 29.5, "mean_absolute_difference_in_changes_between_members_as_percent_of_their_mean_size": 4.0}}}]}